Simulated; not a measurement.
{"formula": "InSb", "space_group": "P6_3mc", "property": "point defect", "of": {"defect": "Te on Sb's site"}, "method": {"name": "r²SCAN+rVV10 supercell at one k-point, searched from several starting structures in PBEsol, corrected for its size, and set against HSE06's band edges", "program": "VASP 6.6.1, with our DFT code for the band edges and the permittivity, and pydefect 0.10.1 for the correction", "known_error": "Twenty donors' levels were 0.15 eV from measured ones on average, but the seven deeper than 0.1 eV were 0.4 off and the worst 1.4; formation energies were 0.5 eV off for Schottky and Frenkel pairs, nearly all in halides, and a like calculation of neutral oxygen vacancies was 0.8 eV off."}, "notes": ["The remaining notes are on the crystal's structure and ground state.", "A real form can lie above another if it is made at high pressure or temperature. DFT can also misrank two forms, as r²SCAN puts rutile above anatase, and hcp Co above bcc.", "With spin–orbit coupling a gap in r²SCAN+rVV10 is usually too narrow, so it needn't be nearer the real one than the gap without."], "caution": "Some of these results are doubtful; see the notes after them.", "structure": {"cell": {"a": 4.597, "c": 7.575}, "sites": [["In", "2b", "1/3", "2/3", 0], ["Sb", "2b", "1/3", "2/3", 0.3737]], "relaxed_in": "r²SCAN+rVV10", "starting_structure": "a calculated one from the Materials Project"}, "values": {"host_band_gap_eV": 0.37, "stable_charges": [1, 0], "transition_levels": [{"charges": "+1/0", "above_valence_band_eV": 0.37, "below_conduction_band_eV": 0.0, "kind": "shallow donor"}], "formation_energy_with_fermi_level_at_valence_band_top_eV": {"+1": -0.07, "0": 0.3}, "formation_energy_with_fermi_level_in_mid_gap_eV": 0.11, "growth_for_these_energies": {"favours_the_defect": "most", "chemical_potentials_from_elements_at_0_K_eV": {"Te": -0.49, "Sb": 0.0}, "in_equilibrium_with": ["solid InTe (structure by analogy)"]}}, "measured": ["Measured on InSb (F-43m): defect level below the conduction band 0.0006 eV (for Te, donor, Sb site).", "Measured on InSb (F-43m): defect level below the conduction band 1 meV, or 0.001 eV (for Te, shallow donor, approximate).", "Measured on InSb (F-43m): defect level below the conduction band 0.6 meV (for Te, shallow donor).", "Measured on InSb (F-43m): defect level below the conduction band 1 meV (for Te, shallow donor, approximate)."], "ground_state": {"method": "r²SCAN+rVV10", "program": "our DFT code", "energy_above_hull_meV_per_atom": 9, "magnetic_order": "none"}, "notes_on_the_results": {"notes": ["Charges from +1 to −1 were calculated, in a supercell of 48 atoms whose images lie 11.9 Å apart. There, at one mean-value k-point, away from Γ, VASP relaxed ten defect structures with PBEsol, and then, with r²SCAN+rVV10, the best at each charge that the defect held. A relaxation stops, often at its first step in the second functional, once it is predicted to gain under 4 meV more in the first or 8 meV in the second, and that gain is counted. One that runs out of steps may have up to 50 meV left. The size correction (after Kumagai and Oba) uses a static permittivity of 14.0 to 15.3 by axis, from our DFT code's perturbation theory with r²SCAN. That functional gives this crystal a direct gap of only 0.14 eV, so the permittivity is a rough one, from a coarse k-mesh that avoids the points of high symmetry.", "Aligned by the mean electrostatic potential, HSE06's valence-band top lies 0.12 eV below r²SCAN+rVV10's, and its conduction-band bottom 0.11 eV above r²SCAN+rVV10's, whose gap is 0.13 eV with the supercell's settings. Spin–orbit coupling is left out, and may narrow that gap by up to a few tenths of an eV. Unless it is said below, a deep level stays put while those edges move, so its depth changes by that edge's shift.", "The level (+1/0) is shallow: no deeper state of its electron was found by a search that began in PBEsol, and a hydrogen-like model with a calculated band mass of 0.047 free-electron masses binds it by under 0.01 eV.", "At a charge of +1, it has 4 In at 2.91 to 2.95 Å, where Sb had 4 In at 2.82 Å.", "With the Fermi level at the valence-band top, the formation energy is 1.95 eV at a charge of −1. By these runs that charge is never stable, and in a larger cell the defect may not keep it.", "With the Fermi level less than 0.07 eV above the valence-band top its energy is below zero, so it would form until it had pushed the Fermi level back.", "With so narrow a gap in r²SCAN the bands are far from parabolic, so the band mass is rough, and so is a shallow level's depth. Only the nearest neighbours are listed, so longer bonds may be left out.", "The remaining notes are on the crystal's structure and ground state.", "The crystal lies 9 meV per atom above another structure of this formula, a measured one (COD 9008853) in space group F-43m.", "In r²SCAN+rVV10, a gap as narrow as this crystal's is often half the real one, or less."]}, "run_times": {"this_property": ["Our DFT code, r²SCAN single point, 2 runs (4 atoms): 12 s (75 k-points) and 14 s (320 k-points) on 4 vCPUs (Intel Xeon).", "Our DFT code, r²SCAN single point with band energies, 3 runs (4 atoms, 196 k-points): from 5 s (bands at 4 k-points) to 25 s (bands at 90 k-points) on 4 vCPUs, summing to 43 s.", "Our DFT code, HSE06 single point (4 atoms, 144 k-points): 15 s on 16 vCPUs (AMD EPYC).", "Our DFT code, HSE06 single point with band energies, 2 runs (4 atoms, 144 k-points, bands at 3 k-points): 29 to 39 s each on 16 vCPUs.", "Our DFT code, r²SCAN DFPT permittivity and Born charges with their ground state (4 atoms, 75 k-points): 98 s on 4 vCPUs (AMD EPYC).", "Our DFT code, r²SCAN DFPT Γ-point phonons with their ground state (4 atoms, 75 k-points): 3.7 min on 4 vCPUs (AMD EPYC).", "pydefect, finite-size charge corrections, 9 runs: 2 s each on 4 vCPUs (AMD EPYC), summing to 18 s.", "Its runs, timed or not, include those on the perfect crystal, and any on an element, but not those behind its hull of competing phases."]}}